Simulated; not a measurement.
{"formula": "MgHgSe2", "space_group": "P3m1", "property": "surface energy and band edges", "of": {"face": "(1 0 -1 1)", "terminations": ["Mg, with Se at 1.44 Å beneath it as cut", "Hg, with Se at 0.64 Å beneath it as cut"]}, "method": {"name": "r²SCAN+rVV10 on a slab", "program": "dft"}, "notes": ["The cut breaks 5.9 Mg–Se (2.58 Å) and 3.0 Hg–Se (2.65 Å) bonds per nm², for the two new faces together.", "The slab's two sides differ, so its energy and stress are their means, and any pair of numbers is in the order of the terminations.", "The slab is bare and stoichiometric. A learned potential (PET-OMat) chose its cut.", "The values leave out spin–orbit coupling.", "The remaining notes are on the crystal's structure and ground state.", "Without spin–orbit coupling, a narrow gap in r²SCAN+rVV10 of a compound of Sb, Te, Hg or Tl can be too wide as well as too narrow."], "caution": "Some of these results are doubtful; see the notes after them.", "values": {"mean_surface_energy_J_per_m2": null, "ionisation_energy_eV": null, "electron_affinity_eV": null}, "structure": {"cell": {"a": 4.279, "c": 6.94}, "sites": [["Mg", "1a", 0, 0, 0], ["Hg", "1b", "1/3", "2/3", 0.4892], ["Se", "1a", 0, 0, 0.6283], ["Se", "1b", "1/3", "2/3", 0.106]], "relaxed_in": "r²SCAN+rVV10", "starting_structure": "a calculated one from the Open Quantum Materials Database", "slab": {"atoms": 28, "thickness_A": 22.9, "surface_cell": {"a": 4.28, "b": 8.15, "gamma": 74.8}}}, "ground_state": {"method": "r²SCAN+rVV10", "program": "dft", "energy_above_hull_meV_per_atom": 38, "magnetic_order": "none"}, "notes_on_the_results": {"notes": ["As cut, the slab has an electric field inside, from a polar cut or from charge that passes between its sides, and it wasn't relaxed. Another termination of this face needn't have one. Such a field tilts a slab's levels, and makes its energy depend on its thickness. So its figures are unreliable, and none is given as a value."], "on_the_method": {"known_error": "None applies, since it gives no value."}}, "run_times": {"this_property": ["The learned potential PET-OMat, first guess at the structure, which DFT may not use (4 atoms): 9 s on 4 vCPUs (Intel Xeon).", "The learned potential PET-OMat, screening and relaxations of candidate slabs, 4 runs (at most 128 atoms): from 38 s (1 face) to 1.9 min (12 faces) on 16 vCPUs, summing to 4.5 min.", "r²SCAN+rVV10 single point, 16 runs: from 16 s (16 atoms, 35 k-points, cell with vacuum) to 5.8 min (56 atoms, 49 k-points, cell with vacuum) on 16 vCPUs (AMD EPYC), summing to 26 min.", "r²SCAN+rVV10 single point, 7 runs: from 13 s (4 atoms, 320 k-points) to 1.7 min (4 atoms, 1,820 k-points) on 4 vCPUs (AMD EPYC), summing to 4.2 min.", "r²SCAN+rVV10 relaxation in a fixed cell, 4 runs (cell with vacuum): from 24 s (16 atoms, 24 k-points, 6 steps) to 58 s (40 atoms, 12 k-points, 5 steps) on 16 vCPUs (AMD EPYC), summing to 2.7 min.", "r²SCAN+rVV10 single point with band energies, 2 runs (cell with vacuum): 44 s (24 atoms, 35 k-points, bands at 26 k-points) and 81 s (40 atoms, 20 k-points, bands at 20 k-points) on 16 vCPUs (AMD EPYC).", "r²SCAN+rVV10 single point with band energies, 2 runs (4 atoms, bands at 1 k-point): 9 s (196 k-points) and 9 s (240 k-points) on 4 vCPUs (AMD EPYC).", "HSE06 single point (4 atoms, 196 k-points): 11 s on 16 vCPUs (AMD EPYC).", "HSE06 single point, 2 runs (cell with vacuum): 48 s (16 atoms, 12 k-points) and 2.1 min (28 atoms, 9 k-points) on 16 vCPUs (AMD EPYC).", "Together these used 11 vCPU-hours.", "These runs were for 6 cuts of its faces together."]}}